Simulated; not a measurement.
{"formula": "YRhGe3", "space_group": "P2/m", "property": "optical response and colour of a metal", "method": {"name": "r²SCAN", "program": "dft", "known_error": "In our tests on 21 metals, its reflectance near 633 nm missed the measured one by 4 percentage points in the median, but by 19 to 28 in copper, TiN and AuAl₂, and in an earlier test by 38 in VN."}, "notes": ["The spectrum is that of independent particles, without local fields or spin–orbit coupling. The free electrons' damping isn't calculated, but taken as 0.1 eV. The transitions between bands are smeared by 0.1 eV, and their lifetimes, which would smooth peaks and dips, are left out.", "A reflectance is a flat surface's at normal incidence, and the colour is that of its mirror reflection in daylight. They and ε are means over polarisations. The film is free-standing and has that mean ε, and the sunlight is AM1.5G. The sphere is far smaller than the wavelength, and a value for a range is a mean over photon energy.", "The lowest plasmon is taken as the first energy at which ε₁ rises through zero with an ε₂ under 2, or under 5 if that zero is sharp. The strongest peak of energy loss can lie far higher. Over 8 eV ε₁ often grazes zero, so the plasmon can be many eV wide, and another zero could have counted. Its energy hasn't been tested against measurement."], "values": {"unscreened_plasma_energy_of_free_electrons_eV": 4.0, "least_unscreened_plasma_energy_over_polarisations_eV": 2.91, "polarisation_of_plasmon_and_onset": "in the direction in which the crystal conducts best", "lowest_plasmon_eV": 16.75, "interband_onset_eV": null, "reflectance_percent": {"450 nm": 46, "550 nm": 45, "633 nm": 45, "650 nm": 45}, "permittivity_at_633_nm": {"ε1": 5.3, "ε2": 15}, "interband_ε2": {"0.5 eV": 41, "0.75 eV": 36, "1 eV": 22, "1.25 eV": 17, "1.5 eV": 15, "2 eV": 15, "3 eV": 15, "5 eV": 9.9}, "colour_CIELAB": {"L*": 73, "a*": 0, "b*": -1, "C*": 1}, "sunlight_absorbed_by_an_opaque_piece_percent": 48, "daylight_through_a_10_nm_film_percent": 28, "width_of_hyperbolic_range_eV": 0.0, "absorption_of_a_small_sphere_in_water_um2_per_um3": {"400 to 700 nm": 14, "700 to 1350 nm": 7.4}, "mean_interband_ε2_from_800_to_2500_nm": 25}, "structure": {"cell": {"a": 4.187, "b": 4.141, "c": 11.319, "beta": 100.54}, "sites": [["Y", "2m", 0.1697, 0, 0.3381], ["Rh", "2n", 0.3927, 0.5, 0.7777], ["Ge", "2m", 0.4349, 0, 0.8903], ["Ge", "2n", 0.0542, 0.5, 0.1107], ["Ge", "2n", 0.2822, 0.5, 0.5641]], "relaxed_in": "r²SCAN", "starting_structure": "a calculated one from the Alexandria database"}, "ground_state": {"method": "r²SCAN", "program": "dft", "energy_above_hull_meV_per_atom": 59, "magnetic_order": "none"}, "notes_on_the_results": {"notes": ["The free electrons' plasma energy is 4.00 eV (4.5 along b, 4.4 along a and 2.9 perpendicular to the ab plane). The plasmon is given for light polarised in the direction in which the crystal conducts best. That polarisation's ε₁ first rises through zero at 1.51 eV, but with an ε₂ of 15 that is too damped to count as a plasmon. The lowest zero that is sharp, or has little loss, is the plasmon at 16.75 eV.", "For light polarised in the direction in which the crystal conducts best, the ε₂ of the transitions between bands is already over 1 at 0.3 eV, the lowest energy that is looked at, so no onset is given. A clear window, in which it stays under 1 just above the plasmon, is looked for only where the plasmon lies under 5 eV.", "At 633 nm, depending on the polarisation, the reflectance runs from 43 to 49%, a contrast of 6 points.", "The absorption of a small sphere of it in water has no strong, clear peak between 0.5 and 5 eV, but rises to 47 μm² per μm³ by 5 eV. The sphere's plasmon needs ε₁ near −3.5 and a small ε₂.", "From 4.72 eV to 5.54 eV, ε₁ is negative for one polarisation and positive for another, and that is the widest of several such stretches. But to count as hyperbolic it has to be larger in size than ε₂ in both, and no such range is 0.05 eV wide. Within that stretch it comes nearest at 5.31 eV, where ε is −1.2 + 9.6i at 16° from a and 1.3 + 9.8i along b.", "The remaining notes are on the crystal's structure and ground state.", "The crystal's structure is within 0.1 Å of space group Cmmm."]}, "run_times": {"this_property": ["r²SCAN single point with independent-particle optics (10 atoms, 324 k-points, 148 bands, k·p interpolation between the k-points): 75 s on 16 vCPUs (Intel Xeon)."]}}